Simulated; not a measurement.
{"formula": "Cu2AlBS4", "space_group": "I-4", "property": "Bader charges", "method": {"name": "r²SCAN, with Bader's analysis of the density", "program": "our DFT code", "known_error": "In our tests on over 100 crystals, our DFT code's and VASP's mean charges of an element differed by 0.01 e in the median, and by about 0.3 e at most, in perchlorates, where our DFT code's match a calculation with all the electrons."}, "notes": ["A Bader charge is not an oxidation state: in a salt it's usually smaller, and in an alloy it also counts how the atoms share the space.", "Our own script averages the atoms' charges, and gives any maximum of the density on a bond between two like atoms of a non-metal or metalloid to those atoms.", "The remaining notes are on the crystal's structure and ground state.", "r²SCAN puts Cu's and Ag's filled d levels too high, so such a compound's gap is typically 0.6 to 1.1 eV too narrow, and can close."], "values": {"mean_charges_e": {"Cu": 0.52, "Al": 2.33, "B": 1.6, "S": -1.25}, "mean_basin_volumes_Å3": {"Cu": 13.4, "Al": 5.2, "B": 3.9, "S": 23.3}}, "structure": {"cell": {"a": 5.122, "c": 9.849}, "sites": [["Cu", "2a", 0, 0, 0], ["Cu", "2c", 0, 0.5, 0.25], ["Al", "2b", 0, 0, 0.5], ["B", "2d", 0, 0.5, 0.75], ["S", "8g", 0.2191, 0.2794, 0.6362]], "relaxed_in": "r²SCAN", "starting_structure": "a calculated one, made by putting other elements into a structure from the Materials Project or the Crystallography Open Database and relaxing it with the learned potential PET-OMat"}, "ground_state": {"method": "r²SCAN", "program": "our DFT code", "energy_above_hull_meV_per_atom": 12, "magnetic_order": "none"}, "run_times": {"this_property": ["Our DFT code, r²SCAN single point with Bader charges (8 atoms, 300 k-points): 11 s on 4 vCPUs (AMD EPYC)."]}}